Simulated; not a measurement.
{"formula": "YMn3(BO3)4", "space_group": "R3", "property": "magnetocrystalline anisotropy and orbital moments", "method": {"name": "r²SCAN with spin–orbit coupling, in the projected form, by second variation, without the spins' canting", "program": "dft", "known_error": "Our tests hardly cover such a crystal, and so don't give its error. r²SCAN has no unique form for spins that can tilt. On 60 random magnets with small cells, in the DFT code but with older PAW data and coarser k-meshes, the spin–orbit part in its multicollinear form, which we trust less, differed from the projected form's by a median of 21%, and had the other sign for 6."}, "notes": ["The anisotropy field is 2K/M, the magnetic hardness is √(K/μ₀M²), and the bound on the energy product is for a coercivity as large as that field.", "An element's sites are numbered as they come in the structure.", "The remaining notes are on the crystal's structure and ground state.", "In our tests on oxides, the gap in r²SCAN with a U missed measured ones by 0.5 eV on average, and was about as often too wide as too narrow.", "r²SCAN+U can choose the wrong magnetic order, or give one to a crystal that really has none.", "With a U, an order of the d orbitals can distort a crystal far more than it really does."], "caution": "Some of these results are doubtful; see the notes after them.", "values": {"anisotropy_constant_MJ_per_m3": 0.17, "anisotropy_energy_meV_per_magnetic_atom": 0.071, "easy_axis": "c", "direction_is_clear_of_the_known_error": null, "anisotropy_field_T": 0.61, "magnetic_hardness_parameter": 0.66, "bound_on_the_energy_product_kJ_per_m3": 99, "spin_magnetisation_T": 0.71, "orbital_moments_μB": {"spins along c": {"Mn": -0.011}, "spins along a": {"Mn": -0.01}}}, "structure": {"cell": {"a": 9.433, "c": 7.718}, "sites": [["Y", "3a", 0, 0, 0], ["Mn", "9b", 0.0015, 0.552, 0.0212], ["B", "3a", 0, 0, 0.521], ["B", "9b", 0.1184, 0.337, 0.8593], ["O", "9b", 0.0177, 0.1956, 0.1882], ["O", "9b", 0.0223, 0.602, 0.5684], ["O", "9b", 0.1402, 0.4508, 0.4869], ["O", "9b", 0.1465, 0.1452, 0.5224]], "relaxed_in": "r²SCAN+U (U = 1.7 eV on Mn)", "starting_structure": "a guess, made by putting other elements into a known structure and scaling its cell"}, "ground_state": {"method": "r²SCAN+U", "program": "dft", "energy_above_hull_meV_per_atom": 28, "magnetic_order": "ferromagnetic"}, "notes_on_the_results": {"notes": ["These values may be far off, even in sign, since it is an insulator whose Mn has 4 of one spin's d orbitals, and none of the other's, over 80% full.", "Spin–orbit coupling is added to the collinear state by second variation. In r²SCAN the spin moments within atomic spheres are Mn 3.33, O1 0.04 μB. This calculation leaves out the U, so its moments and gap differ from the ground state's. Without spin–orbit coupling, and on a rough k-mesh, the gap is about 0.7 eV.", "The easy axis comes out as c. Spins at right angles to it, along a, cost 0.071 meV per magnetic atom more, so K = 0.172 MJ/m³, to within about 0.001 from the k-points and their smearing. In our tests on insulators semilocal functionals have missed by as much as this K, so which direction is easiest is in some doubt.", "In meV per magnetic atom, the energy along a less that along c is made of +0.048 from spin–orbit coupling in second variation and +0.023 from the dipolar fields between the atoms (without a sample's shape). Half the change in each element's spin–orbit energy is Y −0.002, Mn +0.050, B +0.000, O +0.000. That splits what two elements cause together equally between them, and would add up to the first part if second order were exact.", "Orbital moments are means over a site's atoms, projected on orthogonalised (Löwdin) atomic orbitals, in second variation, and positive where parallel to the atom's spin.", "The dipolar part is summed over the spin density of the run without spin–orbit coupling. It leaves out each atom's field on itself, taking an atom to be all the points that lie nearest to it. With touching spheres as the atoms, it would be +0.020 meV per magnetic atom, in place of +0.023.", "In its projected form, r²SCAN sees the spin density only along the direction that is being tested, so a tilt of the spins away from that direction has no exchange field. Symmetry lets the spins cant when they lie along some of these directions. The projected form leaves out the energy of that canting, which can exceed the whole anisotropy, and reverse its sign. Second variation in the multicollinear form, which includes canting but can also give an ion a false anisotropy, above all one of spin ½, would make the whole energy along a less that along c +0.098 meV per magnetic atom, in place of +0.071.", "The finest k-mesh has 800 points, with a smearing of 0.05 eV. The directions are compared by their free energies at that smearing. The PAW data and the cutoff, of 594 eV, are the defaults of the DFT code.", "The anisotropy is for 0 K, and includes the dipolar energy. We haven't tested the orbital moments against measurements. The anisotropy belongs to the distorted crystal, and can be quite different in space group R32, with which the relaxation began.", "The remaining notes are on the crystal's structure and ground state.", "The crystal's relaxation began in space group R32 with 20 atoms in the primitive cell, and didn't keep that symmetry."]}, "run_times": {"this_property": ["r²SCAN single point (20 atoms, 100 k-points, spin-polarised): 34 s on 4 vCPUs (Intel Xeon).", "NumPy and SciPy, dipolar sum over the spin density: 18 s on 4 vCPUs (Intel Xeon).", "r²SCAN single point with force-theorem magnetic anisotropy, continued from the converged state, 2 runs (20 atoms, 100 k-points, 800-point k-mesh for the non-self-consistent bands, spin-polarised): 6.1 to 7.8 min each on 4 vCPUs (Intel Xeon).", "Together these used 59 vCPU-minutes."]}}